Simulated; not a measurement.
{"formula": "Bi2O3", "space_group": "Pbcn", "property": "electric field gradients and quadrupole couplings", "method": {"name": "r²SCAN+rVV10", "program": "dft", "known_error": "In our tests on 74 crystals, 83 quadrupole couplings of various elements lay typically 10% from the measured ones, and within 25% four times in five, though small ones can be far off."}, "notes": ["The gradients are for atoms at rest. Vzz is the tensor's principal value of largest size. A coupling is the size of eQVzz/h, for the isotope's tabulated quadrupole moment Q (Stone, IAEA, INDC(NDS)-0833, 2021, and for Bi arXiv:2503.19488). A site's number counts its element's sites in the structure's order. The gradients are calculated with harder PAW data than usual, which can change the gradients at elements other than Bi by about a tenth.", "Spin–orbit coupling is left out, which can move the gradients at and beside Bi. In our tests it moved some heavy elements' by next to nothing, and Bi's in Bi₂Se₃ by over half.", "The remaining notes are on the crystal's structure and ground state.", "Without spin–orbit coupling, a wide gap in r²SCAN+rVV10 of an oxide of Bi is typically within about 10% of the measured edge of absorption.", "With spin–orbit coupling a gap in r²SCAN+rVV10 is usually too narrow, so it needn't be nearer the real one than the gap without."], "structure": {"cell": {"a": 9.997, "b": 5.649, "c": 6.034}, "sites": [["Bi", "8d", 0.1029, 0.2463, 0.0333], ["O", "4c", 0, 0.5546, 0.25], ["O", "8d", 0.0998, 0.1284, 0.4063]], "relaxed_in": "r²SCAN+rVV10", "starting_structure": "a calculated one from the Alexandria database"}, "values": {"sites": {"Bi": {"Vzz_1e21_V_per_m2": -48.8, "asymmetry": 0.08, "Vzz_axis": "towards a neighbouring O", "isotope": "209Bi", "quadrupole_coupling_size_MHz": 498, "highest_NQR_line_MHz": 82.9}, "O1": {"Vzz_1e21_V_per_m2": -3.36, "asymmetry": 0.68, "isotope": "17O", "quadrupole_coupling_size_MHz": 2.08, "highest_NQR_line_MHz": 0.58}, "O2": {"Vzz_1e21_V_per_m2": -5.38, "asymmetry": 0.6, "isotope": "17O", "quadrupole_coupling_size_MHz": 3.33, "highest_NQR_line_MHz": 0.941}}}, "ground_state": {"method": "r²SCAN+rVV10", "program": "dft", "energy_above_hull_meV_per_atom": 48, "magnetic_order": "none"}, "notes_on_the_results": {"notes": ["Among the atoms of Bi, Vzz lies along 4 different directions.", "By Löwdin's projections, Bi's p orbital along the axis of Vzz holds 0.69 electrons, and the two across it 0.54 each on average. These counts move charge from anions to cations, so they compare only between sites with like neighbours, and to about 0.03 electron. In our tests an imbalance of under 0.2 electron followed the gradient poorly.", "The remaining notes are on the crystal's structure and ground state.", "The crystal lies 48 meV per atom above another structure of this formula, a measured one (COD 1526458) in space group P2_1/c."]}, "run_times": {"this_property": ["r²SCAN+rVV10 single point with electric field gradients (20 atoms, 120 k-points, 800 eV cutoff): 20 s on 16 vCPUs (AMD EPYC).", "r²SCAN+rVV10 single point (20 atoms, 120 k-points): 14 s on 16 vCPUs (AMD EPYC).", "Together these used 9.1 vCPU-minutes."]}}